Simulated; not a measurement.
{"formula": "Rh14IrCu", "space_group": "Amm2", "property": "relaxed structure and formation energy", "method": {"name": "r²SCAN", "program": "dft", "known_error": "On alloys and other crystals with few anions or none in our tests, it missed measured formation enthalpies by 0.05 eV per atom and volumes by 1.5% on average. Its competing phases and elements may have used any of our builds. Put on one zero, their energies agreed within 0.13 meV per atom in nine of ten, but about one magnetic run in fifty ended in another state."}, "notes": ["A learned potential took the relaxation's first steps, and DFT finished it. No distortion of lower symmetry was looked for, except any that an order of spins or orbitals brings, so the crystal may be unstable against one.", "The values with spin–orbit coupling rest on a further run, with no atom moved. All the others leave it out.", "The hull is built from a list of measured and predicted phases of these elements, in the same method. Most of those were relaxed by a learned potential and then loosely by DFT, which in a few left the potential's cell as it was.", "In our tests the cohesive energies of 22 transition metals missed by 0.4 eV per atom on average, and a compound carries its elements' errors in proportion.", "The states at the Fermi level are averaged over about 0.1 eV.", "A label such as Rh1 counts that element's sites, in the structure's order.", "The formation energy is relative to fcc Rh, fcc Ir and fcc Cu.", "Our list of phases has no other structure of this formula, so none was compared."], "structure": {"cell": {"a": 8.749, "b": 5.367, "c": 9.312}, "sites": [["Rh", "2a", 0, 0, 0.0005], ["Rh", "2a", 0, 0, 0.5], ["Rh", "4c", 0.2501, 0, 0.1664], ["Rh", "4c", 0.2524, 0, 0.6672], ["Rh", "4d", 0, 0.2499, 0.2501], ["Rh", "4e", 0.5, 0.2482, 0.5842], ["Rh", "8f", 0.2521, 0.2496, 0.9162], ["Ir", "2b", 0.5, 0, 0.8319], ["Cu", "2b", 0.5, 0, 0.333]], "relaxed_in": "r²SCAN", "before_relaxation": {"source": "a calculated one from the Alexandria database", "space_group": "Amm2", "cell": {"a": 8.884, "b": 5.427, "c": 9.407}, "sites": [["Rh", "2a", 0, 0, 0], ["Rh", "2a", 0, 0, 0.4996], ["Rh", "4c", 0.2501, 0, 0.1662], ["Rh", "4c", 0.2528, 0, 0.6669], ["Rh", "4d", 0, 0.2499, 0.2499], ["Rh", "4e", 0.5, 0.2491, 0.584], ["Rh", "8f", 0.2524, 0.2497, 0.916], ["Ir", "2b", 0.5, 0, 0.8323], ["Cu", "2b", 0.5, 0, 0.3332]]}}, "values": {"formation_energy_eV_per_atom": 0.036, "energy_above_hull_meV_per_atom": 42, "cohesive_energy_eV_per_atom": 5.41, "band_gap_eV": 0.0, "states_at_fermi_level_per_eV_per_atom": 1.41, "unenhanced_sommerfeld_coefficient_mJ_per_K2_per_mol_of_atoms": 3.32, "density_g_per_cm3": 12.88, "volume_Å3_per_atom": 13.67, "magnetic_order": "none", "formation_energy_with_spin_orbit_eV_per_atom": 0.033, "band_gap_with_spin_orbit_eV": 0.0, "states_at_fermi_level_with_spin_orbit_per_eV_per_atom": 1.41, "dimensions_of_bonding": 3, "is_polar": true, "nearest_neighbours_Å": {"Rh–Ir": 2.65, "Rh–Rh": 2.66, "Rh–Cu": 2.67}, "neighbours": {"Rh1, Rh2 and Rh5": "12 Rh at 2.68 to 2.70 Å [anticuboctahedron]", "Rh3": "11 Rh (7 at 2.68 and 4 at 2.69 Å) and 1 Cu at 2.68 Å [cuboctahedron]", "Rh4": "1 Ir at 2.65 Å and 11 Rh (2 at 2.66, 4 at 2.68 and 5 at 2.70 Å) [cuboctahedron]", "Rh6": "8 Rh at 2.66 to 2.70 Å, 2 Ir at 2.66 and 2.71 Å and 2 Cu at 2.68 and 2.69 Å [anticuboctahedron]", "Rh7": "1 Cu at 2.67 Å, 1 Ir at 2.67 Å and 10 Rh at 2.67 to 2.70 Å [cuboctahedron]", "Ir": "10 Rh at 2.65 to 2.71 Å and 2 Cu at 2.68 Å [anticuboctahedron]", "Cu": "10 Rh (4 at 2.67, 4 at 2.68 and 2 at 2.69 Å) and 2 Ir at 2.68 Å [anticuboctahedron]"}, "lowest_mixture_of_other_formulas": [{"formula": "Rh", "share_of_atoms": 0.625}, {"formula": "Rh4Ir", "space_group": "I4/m", "share_of_atoms": 0.312, "formation_energy_eV_per_atom": -0.018, "structure_is_from": "Alexandria"}, {"formula": "Cu", "share_of_atoms": 0.062}], "energy_above_that_mixture_meV_per_atom": 42}, "notes_on_the_results": {"notes": ["No lower state came from starting with parallel or opposed spins. The first, coarse run had moments, which died in the relaxation."]}, "run_times": {"relaxation_and_ground_state": ["The learned potential PET-MAD, first guess at the structure, which DFT may not use (16 atoms): 10 s on 4 vCPUs (AMD EPYC).", "r²SCAN single point, 4 runs (16 atoms): from 40 s (180 k-points, light settings) to 69 s (48 k-points, spin-polarised) on 4 vCPUs (Intel Xeon), summing to 3.6 min.", "r²SCAN single point, 18 runs: from 24 s (16 atoms, 180 k-points, spin-polarised, light settings) to 2.5 min (32 atoms, 96 k-points, spin-polarised, light settings) on 16 vCPUs, summing to 19 min.", "r²SCAN relaxation, 3 runs (16 atoms): from 65 s (1,080 k-points, 4 steps) to 2.7 min (180 k-points, spin-polarised, 6 steps) on 16 vCPUs (Intel Xeon), summing to 6.1 min.", "r²SCAN single point with band energies (16 atoms, 240 k-points, bands at 188 k-points): 58 s on 16 vCPUs (Intel Xeon).", "r²SCAN single point with density of states (16 atoms, 108 k-points, 864-point k-mesh for the density of states): 21 s on 16 vCPUs (AMD EPYC).", "r²SCAN+SOC single point with density of states (16 atoms, 108 k-points, 864-point k-mesh for the density of states): 2.3 min on 16 vCPUs (Intel Xeon).", "Together these used 8.0 vCPU-hours."]}}